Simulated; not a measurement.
{"film": "amorphous In–W oxide (In:W = 5:1)", "atoms_in_a_cell": {"In": 50, "W": 10, "O": 105}, "method": "Plane-wave PAW calculations in our DFT code, on periodic amorphous cells of 52 to 72 metal atoms, which a learned potential quenched and r²SCAN relaxed. The other methods are single points there, and the nuclei are at rest. DD-PBE0 has 1/ε∞ of exact exchange, and HISS is a double range-separated hybrid. DD-RSH-CAM has Thomas and Fermi's range here, counting any filled outer d shells, which isn't fitted to ε(q) as the published method's is. In the gaps that share is 0.258 and that range 1.25 Å⁻¹, while for ε∞ DD-PBE0's share is 1.11 over r²SCAN's ε∞ of the cell. The structures are from the one k-point (¼, ¼, ¼), and the levels and masses from a 2×2×2 mesh that includes Γ. Permittivities are by perturbation theory, with the field on a shifted 2×2×2 mesh in r²SCAN, and at that one k-point in DD-PBE0, which lowered a hybrid's ε∞ by 1% in a cell of InGaZnO₄. The middle of the smooth cutoff is at 540 eV, or 510 in the hybrids and 570 in TASK, and the ageing's trials were at 330.", "film's_making": "The film is modelled by 6 cubic and periodic cells of 165 atoms, with no surface and no hydrogen of their own. They're fully oxidised (In at +3, W at +6), so no cation dopes them, and they have no carriers. A learned potential cooled each from a melt, at 30 K/ps from 1,900 to 700 K, at no pressure. Its cations began mixed at random, and cells so small can't show whether they would separate. r²SCAN relaxed the cells to zero pressure, though a cube keeps a shear stress, mostly of 1 to 2 GPa, and aged them: it put a vacancy (neutral, and +2) or a proton at each O, or a hydride beside each metal atom, relaxed, undid that and relaxed again, and kept forms that were over 0.04 eV lower with no O–O or metal–metal bond. A wider search can still find lower ones. A sputtered or ALD film isn't made so, and its structure may differ.", "definitions": "The gap is from the highest filled level to the lowest empty one. The former is a localised tail state, so it isn't a Tauc gap. An edge's zero is the electrostatic potential within 0.5 Å of the O nuclei, less the free atom's, as a mean. It depends on the PAW datasets, so only changes between films in one method mean anything. Those aren't band offsets, since the zero moves with O's neighbours, as a core level does. The mass is the mean of three at the conduction band's minimum, with no carriers. The ions' part is harmonic and at fixed strain, and one soft mode can raise it greatly, so a film's is its cells' median. A metal atom is bonded to each O within 2.65 Å for In and 2.55 Å for W. The number of atoms that a state is spread over is the inverse of the sum of their shares' squares. Bragg strength is the mean of the three largest |⟨exp(ik·r)⟩|², and crystal-like atoms are counted by Steinhardt's q₆, each for the more ordered of the cations and the anions. A cell that passed 0.35 or 25% was dropped.", "known_errors": "The following tests are of the same methods in amorphous In–Ga–Zn oxides, and not in this film. In one cell of InGaZnO₄, Γ alone gave gaps within 0.05 eV (1.1%) of this mesh's in r²SCAN, TASK, HSE06, PBE0, DD-RSH-CAM and G₀W₀, and finer meshes raised r²SCAN's ε∞ by 0.4%. G₀W₀'s gap there, at Γ, was 21% wider from HSE06 than from r²SCAN. Before any ageing, eight cells of InGaZnO₄ that were three times as large had mean gaps at Γ 11 ± 4% narrower in r²SCAN and 7 ± 2% in HSE06 than eight of 168 atoms (with standard errors). So the gap isn't converged in size, probably since a larger cell holds a deeper tail state. In r²SCAN those cells were 1.3 ± 0.8% denser, and their mean bonds 0.1 to 0.2% longer. For ten cells drawn at random across the films, r²SCAN in VASP (at 600 eV, with its own PAW datasets) gave gaps at Γ 1.2 to 2.7% narrower than our DFT code's, and pressures of 0.8 to 1.1 GPa, which our DFT code's stiffnesses turn into 0.8 to 1.2% more volume. With harder datasets, at 750 eV and Γ alone, one of them had −0.6 GPa.", "lab_check": "Measured amorphous oxides with Sn, Si or Mg were compared with the nearest of our films, or with a mean of two. Films with W, Al, Hf or any other added cation weren't checked, nor were any masses, edges or permittivities. Four densities, of In–Si and In–Sn oxides, were 7.2% off in r²SCAN (root mean square), and their changes by 60% of the measured ones, which misses our bars of 5 and 50%. In–Si's three were 5 to 9% too high and In–Sn's 4% too low, but they were measured in different ways. With no bar set, ours were 16 and 21% denser than an ALD Sn–Zn oxide and SnO₂ from solution. The peaks of nine In–O, Sn–O and Zn–O bond lengths were 0.8% off (root mean square), within our bar of 2%. Against six measured gaps of oxides with Sn or Mg, HSE06's were 17 to 45% too narrow (31% on average), which misses our bar of 15%, r²SCAN's 63% and TASK's 36%, while DD-RSH-CAM's were on average 18% too wide. HISS's and DD-PBE0's were 12 and 15% off, either way (root mean squares). No method gave the changes from film to film better than guessing none, though the papers' ways of reading a gap differ by about as much as their films do. A measured gap is an extrapolated onset, which leaves out the tail states that set these.", "cell": 2, "structure_in_r²SCAN": {"cube's_side_Å": 13.2757, "positions_Å": ["In 6.619 8.668 12.002", "In 8.357 9.175 8.409", "In 2.560 1.573 9.076", "In 0.403 12.154 7.849", "In 11.188 4.480 6.743", "In 4.927 9.880 9.710", "In 9.891 8.792 11.288", "In 3.419 12.270 7.204", "In 11.452 12.603 5.470", "In 13.149 3.373 9.142", "In 5.001 12.292 3.702", "In 8.631 12.920 3.166", "In 5.272 4.099 0.799", "In 9.894 11.453 0.031", "In 7.802 2.650 3.028", "In 1.948 10.998 10.577", "In 0.343 6.698 7.100", "In 6.736 12.347 7.524", "In 0.158 13.266 3.049", "In 5.177 12.966 10.262", "In 9.634 3.556 10.175", "In 0.294 3.075 0.952", "In 0.208 1.975 6.016", "In 5.970 3.890 11.193", "In 7.398 0.907 13.145", "In 3.902 6.783 9.531", "In 8.460 5.621 12.326", "In 11.244 6.337 9.525", "In 0.534 4.712 3.903", "In 0.907 7.508 10.289", "In 8.059 5.959 8.672", "In 8.040 10.364 5.029", "In 12.125 5.753 12.483", "In 12.154 12.309 10.747", "In 11.598 9.716 8.322", "In 1.206 0.139 0.010", "In 12.892 8.044 2.417", "In 5.776 4.692 4.299", "In 2.611 8.995 7.329", "In 3.822 1.770 12.657", "In 2.666 4.016 6.441", "In 10.807 10.285 3.186", "In 0.210 10.118 5.192", "In 8.516 11.745 10.540", "In 12.822 9.455 12.838", "In 10.852 2.678 4.033", "In 2.035 4.414 11.718", "In 2.233 7.566 4.401", "In 8.293 2.474 6.428", "In 5.197 1.427 5.880", "W 10.600 1.738 12.923", "W 2.191 10.296 2.018", "W 5.627 7.744 6.399", "W 5.471 4.272 8.033", "W 4.736 11.688 13.239", "W 4.760 7.243 1.938", "W 10.623 5.336 2.187", "W 10.822 1.071 8.590", "W 10.276 7.687 5.368", "W 3.058 2.382 3.237", "O 7.151 12.923 9.560", "O 4.993 8.109 10.807", "O 11.402 2.501 10.051", "O 0.608 4.828 13.141", "O 8.661 10.299 12.099", "O 9.960 4.985 8.476", "O 9.772 11.655 4.622", "O 7.412 0.916 1.930", "O 10.094 1.269 1.247", "O 4.981 11.675 8.507", "O 9.120 2.451 12.074", "O 10.434 0.249 7.039", "O 11.652 9.425 1.421", "O 0.877 6.609 3.178", "O 1.403 2.769 7.638", "O 7.170 7.596 7.550", "O 9.772 3.579 5.641", "O 9.915 10.172 9.519", "O 2.887 9.807 9.195", "O 2.057 0.864 3.014", "O 11.909 8.754 4.279", "O 4.458 1.163 3.950", "O 4.751 8.379 7.940", "O 5.263 12.152 1.595", "O 1.021 8.362 6.036", "O 11.902 6.377 1.242", "O 3.874 3.909 4.023", "O 5.868 10.352 12.907", "O 5.642 5.964 6.049", "O 1.145 11.729 1.682", "O 1.982 7.278 8.434", "O 6.005 2.384 12.755", "O 5.864 7.944 0.768", "O 1.935 10.906 6.587", "O 4.018 5.787 1.262", "O 12.494 7.873 8.709", "O 6.994 0.968 6.820", "O 3.824 8.027 5.684", "O 12.579 0.382 9.041", "O 10.164 8.770 6.852", "O 4.737 3.414 6.556", "O 8.341 7.629 12.105", "O 3.325 11.077 3.224", "O 10.471 6.468 3.527", "O 13.072 1.010 1.296", "O 12.531 11.558 3.882", "O 11.680 6.575 5.979", "O 6.794 2.957 4.906", "O 9.087 1.391 4.213", "O 10.224 13.028 9.787", "O 0.725 12.144 11.783", "O 1.030 9.224 11.399", "O 9.357 7.503 9.447", "O 10.361 5.283 11.368", "O 9.665 11.563 1.985", "O 1.622 5.632 5.614", "O 12.684 5.104 8.053", "O 3.305 13.057 13.207", "O 5.849 12.966 12.330", "O 1.588 3.495 2.569", "O 11.652 0.464 12.232", "O 1.325 9.411 3.552", "O 9.334 8.933 4.202", "O 13.017 10.891 9.393", "O 3.787 1.030 7.425", "O 4.028 3.887 12.161", "O 9.403 5.579 0.912", "O 6.496 5.182 12.737", "O 1.998 2.604 4.992", "O 9.601 3.824 2.784", "O 5.049 12.413 5.824", "O 2.523 6.281 10.964", "O 1.534 3.015 10.261", "O 12.207 10.897 6.698", "O 0.236 13.212 6.109", "O 3.923 1.229 10.614", "O 3.701 5.059 8.075", "O 12.094 4.107 2.539", "O 3.929 2.544 1.602", "O 8.968 6.621 5.705", "O 11.398 10.796 12.054", "O 12.095 1.068 4.288", "O 5.604 6.681 3.402", "O 1.751 2.151 12.933", "O 11.904 2.410 7.523", "O 7.237 4.269 7.481", "O 11.681 7.867 11.858", "O 3.433 8.336 2.521", "O 7.027 11.745 3.877", "O 11.607 3.206 13.166", "O 6.540 4.159 2.412", "O 4.056 11.334 11.210", "O 7.062 9.904 9.960", "O 12.516 3.713 5.184", "O 7.852 4.607 10.414", "O 1.057 9.036 1.072", "O 5.468 3.028 9.299", "O 8.936 13.060 12.358", "O 3.335 10.452 0.579", "O 9.271 2.136 8.535", "O 7.883 10.720 7.057", "O 6.410 8.883 5.308", "O 5.793 5.766 9.156", "O 13.012 5.735 10.573", "O 2.111 12.715 8.959"], "greatest_shear_stress_from_being_held_cubic_GPa": 0.8}, "network_in_r²SCAN": {"percent_of_atoms_by_their_number_of_bonds": {"In": {"4": 2, "5": 44, "6": 54}, "W": {"4": 20, "5": 30, "6": 50}, "O": {"1": 2, "2": 16, "3": 49, "4": 33}}, "bonds'_quartiles_Å": {"In–O": [2.097, 2.151, 2.234], "W–O": [1.798, 1.882, 1.949]}, "percent_of_linked_polyhedra_that_share": {"a corner": 67, "an edge": 32, "a face": 1}, "radius_of_a_cell's_widest_void_to_the_nuclei_Å": 2.8, "Bragg_strength": 0.21, "percent_of_crystal-like_atoms": 3, "mean_Bader_charges_e": {"In": 1.96, "W": 3.07, "O": -1.23}}, "edge_states_in_HSE06": {"highest_filled": {"atoms_that_it_is_spread_over": 5, "percent_on": {"In": 4, "W": 0, "O": 95}}, "lowest_empty": {"atoms_that_it_is_spread_over": 137, "percent_on": {"In": 42, "W": 2, "O": 56}}}, "warnings_on_these_values": ["permittivities: soft_polar_mode", "DD-PBE0's ε∞: coarse_field_mesh"], "values": {"gap, in eV": {"r²SCAN": 1.9, "TASK": 2.87, "HSE06": 2.92, "HISS": 3.85, "DD-PBE0": 3.71, "DD-RSH-CAM": 4.47}, "valence edge against a reference at the O atoms, in eV": {"r²SCAN": -10.23, "TASK": -10.76, "HSE06": -10.97, "HISS": -12.01, "DD-PBE0": -11.44, "DD-RSH-CAM": -12.19}, "conduction edge against a reference at the O atoms, in eV": {"r²SCAN": -8.34, "TASK": -7.89, "HSE06": -8.05, "HISS": -8.17, "DD-PBE0": -7.73, "DD-RSH-CAM": -7.73}, "electron's effective mass, in m₀": {"r²SCAN": 0.35, "TASK": 0.441, "HSE06": 0.36}, "optical permittivity ε∞": {"r²SCAN": 4.17, "DD-PBE0": 3.79}, "ions' part of the static permittivity": {"r²SCAN": 11.1}, "density, in g/cm³": {"r²SCAN": 6.57}, "mean In–O bond, in Å": {"r²SCAN": 2.177}, "mean W–O bond, in Å": {"r²SCAN": 1.901}, "mean number of bonds of In": {"r²SCAN": 5.52}, "mean number of bonds of W": {"r²SCAN": 5.3}, "mean number of bonds of O": {"r²SCAN": 3.13}}, "ageing_in_r²SCAN": {"trials": 1344, "distinct_lower_forms_found,_summed_over_their_rounds": 14, "lower_forms_taken": 5, "each_cell's_fall_in_energy_eV": [2.18], "like_trials_afterwards_at_random_sites": 24, "falls_of_over_0.04_eV_in_those": []}, "note_on_the_runs": "A run of the ageing, or of its test, holds up to about 50 relaxations, of which only the longest gives the steps and atoms below. A figure in a warning there is one run's.", "run_times": ["anneals by molecular dynamics, and relaxations with a learned potential, and not DFT, 3 runs (165 atoms): 51 to 385 s each on one shared H100.", "r²SCAN relaxation of the atoms and the volume, in our DFT code, 5 runs (165 atoms): 32 to 88 s each on 16 vCPUs (AMD EPYC, Intel Xeon).", "rough r²SCAN relaxations that age the cell, in our DFT code, 449 runs (164 to 166 atoms): 311 to 4,383 s each on 8 vCPUs (AMD EPYC, Intel Xeon).", "r²SCAN relaxations of the ageing's lower forms, in our DFT code, 4 runs (165 atoms): 52 to 167 s each on 16 vCPUs (AMD EPYC, Intel Xeon).", "permittivities by perturbation theory, in r²SCAN and then DD-PBE0, in our DFT code (165 atoms): 95 s on one H100.", "single points in r²SCAN, TASK, HSE06, HISS, DD-PBE0, DD-RSH-CAM, with the search for lower states, in our DFT code (165 atoms): 237 s on one H100.", "effective masses by perturbation theory, in r²SCAN, TASK and HSE06, in our DFT code (165 atoms): 28 s on one H100.", "r²SCAN relaxations that test the cell's ageing, in our DFT code (164 atoms): 2,350 s on 16 vCPUs (Intel Xeon)."]}